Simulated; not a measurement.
{"formula": "Sr4Ni3O9", "space_group": "P321", "property": "dielectric response", "method": {"name": "r²SCAN+U (U = 2.4 eV on Ni) finite displacements for the vibrations and the Born charges, by forces and Berry phases, and HSE06 perturbation theory for the electronic permittivity, at 0 K, in its magnetic order and averaged over that order's domains", "program": "dft", "known_error": "In our tests of this method on magnetic insulators in which HSE06 gave a value, most of them with a U, the electronic permittivity was typically 5% from the measured one (12 crystals, whose mean errors reached 10%), and the static one typically 7% (15, many measured at room temperature, whose mean errors reached 21%)."}, "notes": ["Perturbation theory here doesn't take r²SCAN with spin, so the electronic permittivity is HSE06's, on the same structure.", "The indices and the reflectance, at normal incidence, hold well below the gap and above the vibrations, and the polarisability is by Clausius and Mossotti's relation. A single permittivity is a mean over directions, and the single index and the reflectance follow from the mean electronic permittivity. The principal indices are listed lowest first, and the birefringence is their spread.", "Tensors have x along a and y in the plane of a and b, and a Born tensor is that of the atom at its site's listed position, with a row for each direction of the field. An element's sites are numbered in the structure's order.", "The listed frequencies are harmonic, at Γ and transverse, with each degenerate set given once. Stability away from Γ wasn't calculated.", "The static permittivity is for a cell that keeps its shape, so it leaves out any part from a piezoelectric strain.", "The remaining notes are on the crystal's structure and ground state.", "In our tests on oxides of divalent Mn or Ni, the gap in r²SCAN with a U was mostly too narrow, by up to 1.8 eV.", "r²SCAN+U can choose the wrong magnetic order, or give one to a crystal that really has none."], "caution": "The crystal's structure or ground state is in some doubt; see the notes after the results.", "values": {"static_permittivity": 21.9, "electronic_permittivity": 4.68, "ionic_permittivity": 17.2, "refractive_index": 2.16, "principal_refractive_indices": [2.054, 2.054, 2.368], "birefringence": 0.314, "reflectance_below_the_gap": 0.135, "electronic_polarisability_Å3_per_formula_unit": 26.4, "static_permittivity_tensor": [[19.1, 0, 0], [0, 19.1, 0], [0, 0, 27.5]], "electronic_permittivity_tensor": [[4.22, 0, 0], [0, 4.22, 0], [0, 0, 5.61]], "born_charges_e": [{"site": "Sr1", "mean": 2.8, "tensor": [[2.77, 0, 0], [0, 3.09, -0.55], [0, -0.58, 2.54]]}, {"site": "Sr2", "mean": 2.62, "tensor": [[2.92, 0, 0], [0, 2.9, 0.53], [0, 0.53, 2.03]]}, {"site": "Sr3", "mean": 2.74, "tensor": [[3.0, -0.12, -0.19], [-0.09, 2.76, 0.29], [-0.21, 0.23, 2.46]]}, {"site": "Ni1", "mean": 2.43, "tensor": [[1.2, 0, 0], [0, 1.2, 0], [0, 0, 4.89]]}, {"site": "Ni2", "mean": 2.16, "tensor": [[1.48, 0.01, 0], [-0.01, 1.48, 0], [0, 0, 3.53]]}, {"site": "Ni3", "mean": 2.16, "tensor": [[1.49, -0.06, 0], [0.06, 1.49, 0], [0, 0, 3.49]]}, {"site": "Ni4", "mean": 2.15, "tensor": [[1.47, -0.04, 0], [0.04, 1.47, 0], [0, 0, 3.53]]}, {"site": "Ni5", "mean": 2.05, "tensor": [[1.19, -0.04, 0], [0.04, 1.19, 0], [0, 0, 3.77]]}, {"site": "O1", "mean": -1.81, "tensor": [[-2.35, 0, 0], [0, -0.9, 0], [0, -0.16, -2.18]]}, {"site": "O2", "mean": -2.03, "tensor": [[-1.58, 0.47, 0.15], [0.39, -2.05, -0.37], [0.29, -0.61, -2.46]]}, {"site": "O3", "mean": -1.98, "tensor": [[-1.49, -0.6, -0.01], [-0.75, -2.12, 0.01], [-0.02, 0.11, -2.34]]}, {"site": "O4", "mean": -1.82, "tensor": [[-2.17, 0.06, 0.41], [0.06, -1.17, 0.02], [0.7, -0.04, -2.12]]}, {"site": "O5", "mean": -1.95, "tensor": [[-2.23, 0.08, -0.32], [-0.04, -1.31, 0.02], [-0.79, 0.09, -2.32]]}], "infrared_active_frequencies_cm-1": [33, 60, 78, 81, 91, 101, 103, 109, 109, 120, 121, 124, 129, 134, 136, 150, 153, 154, 160, 165, 170, 181, 184, 185, 187, 193, 197, 199, 208, 216, 218, 219, 241, 263, 264, 284, 315, 317, 329, 338, 346, 361, 385, 385, 390, 394, 398, 409, 409, 411, 439, 447, 455, 464, 476, 493, 498, 528, 532, 548, 549, 567, 576, 583, 592, 594, 599, 606, 620, 641, 661, 674], "permittivity_that_each_adds": [4.23, 2.16, 1.57, 0.04, 0.04, 0.01, 0.21, 0.19, 0.26, 0.05, 0.27, 0.01, 0.6, 0.02, 0.25, 0.05, 0.12, 0.07, 0.14, 0.0, 0.0, 0.13, 1.89, 0.71, 0.01, 0.01, 0.04, 1.73, 0.14, 0.0, 0.05, 0.0, 0.09, 0.0, 0.0, 0.63, 0.0, 0.0, 0.01, 0.01, 0.0, 0.01, 0.0, 0.03, 0.01, 0.0, 0.0, 0.0, 0.11, 0.0, 0.01, 0.0, 0.0, 0.0, 0.0, 0.09, 0.0, 0.33, 0.06, 0.1, 0.13, 0.0, 0.0, 0.1, 0.04, 0.0, 0.02, 0.04, 0.36, 0.0, 0.0, 0.01], "other_optical_frequencies_cm-1": [100, 101, 121, 148, 152, 163, 211, 228, 263, 286, 351, 357, 361, 420, 483, 508, 551, 579, 609, 635, 656, 670], "highest_polar_longitudinal_frequency_cm-1": 683}, "structure": {"cell": {"a": 9.453, "c": 7.77}, "sites": [["Sr", "3e", 0.3601, 0, 0], ["Sr", "3f", 0.3323, 0, 0.5], ["Sr", "6g", 0.0245, 0.6923, 0.2497], ["Ni", "1a", 0, 0, 0], ["Ni", "2c", 0, 0, 0.3407], ["Ni", "2d", "1/3", "2/3", 0.0966], ["Ni", "2d", "1/3", "2/3", 0.417], ["Ni", "2d", "1/3", "2/3", 0.7469], ["O", "3f", 0.8499, 0, 0.5], ["O", "6g", 0.0135, 0.1651, 0.8006], ["O", "6g", 0.1732, 0.5197, 0.2572], ["O", "6g", 0.1816, 0.6729, 0.5591], ["O", "6g", 0.1835, 0.6834, 0.9581]], "relaxed_in": "r²SCAN+U (U = 2.4 eV on Ni)", "starting_structure": "a calculated one from the Materials Project"}, "ground_state": {"method": "r²SCAN+U", "program": "dft", "energy_above_hull_meV_per_atom": 0, "magnetic_order": "ferrimagnetic", "kind_of_order_is_decided_in_this_method": false}, "notes_on_the_results": {"notes": ["Of the 17.2 that the ions add to the mean permittivity, 4.23 comes from the vibration at 33 cm⁻¹ (kinetic energy 45% Ni, 42% O and 13% Sr), 2.16 from that at 60 cm⁻¹ (75% O and 17% Sr) and 1.89 from that at 184 cm⁻¹ (37% Sr, 35% O and 28% Ni). The polar vibrations' mean frequency, weighted by what each adds and taken over inverse squares, is 58 cm⁻¹.", "The lowest optical vibration's kinetic energy is 45% Ni, 42% O and 13% Sr, and the highest one's 86% O and 13% Ni.", "For comparison, the crystal was relaxed again and calculated wholly in PBEsol, with a U of 6.2 eV on Ni. Its volume there is 1.7% smaller. Its gap on the k-mesh is then 1.46 eV. That gives a mean electronic permittivity of 5.64 and a static one of 17.5, with the lowest vibration at 63 cm⁻¹. That relaxation, and any run in PBEsol with phonons or Berry phases, count in this record's times, but not in its values.", "The remaining notes are on the crystal's structure and ground state.", "The magnetic order is undecided, since the lowest states are too close to rank with confidence."]}, "run_times": {"this_property": ["r²SCAN+U finite-difference Γ-point phonons with their ground state (48 atoms, 36 k-points, spin-polarised): 74 min on 16 vCPUs (AMD EPYC).", "r²SCAN+U single point with Berry-phase polarisation, 33 runs (48 atoms, 36 k-points, spin-polarised): 53 s to 5.2 min each on 16 vCPUs, summing to 62 min.", "r²SCAN+U single point with Berry-phase polarisation, 53 runs (48 atoms, 36 k-points, spin-polarised): 2.9 to 15 min each on 4 vCPUs, summing to 6.3 h.", "r²SCAN+U single point with Berry-phase polarisation, 11 runs (48 atoms, 36 k-points, spin-polarised): 6 to 7 s each on one H100 GPU, summing to 69 s.", "HSE06 single point (48 atoms, 9 k-points, spin-polarised): 11 min on 16 vCPUs (AMD EPYC).", "HSE06 DFPT permittivity and Born charges with their ground state (48 atoms, 9 k-points, further k-points of its own for the field's response, spin-polarised): 13 min on 32 vCPUs (Intel Xeon).", "PBEsol+U single point, 4 runs (48 atoms, 18 k-points, spin-polarised): 87 s to 3.9 min each on 4 vCPUs (Intel Xeon), summing to 11 min.", "PBEsol+U single point (48 atoms, 80 k-points, spin-polarised): 97 s on 16 vCPUs (Intel Xeon).", "PBEsol+U search for the lowest filling of the orbitals (48 atoms, 9 k-points, spin-polarised, light settings): 9.7 min on 4 vCPUs (Intel Xeon).", "PBEsol+U relaxation (48 atoms, 18 k-points, spin-polarised, 6 steps): 45 s on 16 vCPUs (Intel Xeon).", "PBEsol+U single point with band energies, 3 runs (48 atoms, 80 k-points, spin-polarised): from 67 s (bands at 30 k-points) to 3.6 min (bands at 52 k-points) on 16 vCPUs, summing to 7.8 min.", "PBEsol+U DFPT Γ-point phonons, permittivity and Born charges with their ground state (48 atoms, 48 k-points, 48-point k-mesh for the field's response in a reduced basis, spin-polarised): 13 h on 32 vCPUs (Intel Xeon).", "Together these used 481 vCPU-hours and 69 s of an H100."]}}